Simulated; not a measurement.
{"formula": "MgZnO2", "space_group": "P3m1", "property": "lattice thermal conductivity", "of": {"temperature_K": 300}, "method": {"name": "the phonons' Boltzmann equation with three-phonon, four-phonon and isotope scattering, and wave-like tunnelling between branches, on forces from r²SCAN", "program": "The DFT code, phono3py 4.13 and FourPhonon 1.3, with our own scripts for the force constants", "known_error": "In our test of r²SCAN near 300 K on 44 crystals that are bonded in three dimensions, it lay typically 13% above single crystals' measured values and 50% above polycrystals', and one in ten was off by a factor of 2."}, "notes": ["Mg and Zn are ordered here on sites with like surroundings, over which a real sample may mix them at random. The conductivity is the ordered model's. Scattering by disorder is left out, so the disordered alloy's may be several times lower, above all where it mixes unlike masses.", "The conductivity is a mean over directions, for the perfect lattice as it is at 0 K, whether or not that survives to this temperature.", "The force constants were fitted to the forces in 150 randomly displaced supercells, with Born charges found by perturbation theory with r²SCAN.", "The strongest bonds set the cubic forces' share, which says little of a loosely held atom.", "The carriers' medians are weighted by the heat that each mode carries, and that of the free path needn't be the product of the other two. These medians follow whichever modes still carry the heat, so more scattering can raise them.", "Branches are counted from the lowest at each wavevector.", "The phonons' mesh has 3,971 wavevectors, and a listed mode's share of the heat is that of all its equivalent wavevectors together. The modes nearest Γ also stand for the longer waves that the mesh misses, so their shares, and those of the lowest frequencies, depend on the mesh.", "The grains' walls are taken to scatter every phonon.", "Wavevectors q are in the reciprocal axes of the conventional cell.", "The remaining notes are on the crystal's structure and ground state.", "The gap of an oxide of Zn, Cd, In or tetravalent Sn in r²SCAN is often half the real one."], "structure": {"cell": {"a": 3.261, "c": 5.128}, "sites": [["Mg", "1a", 0, 0, 0], ["Zn", "1b", "1/3", "2/3", 0.4939], ["O", "1a", 0, 0, 0.6131], ["O", "1b", "1/3", "2/3", 0.1078]], "relaxed_in": "r²SCAN", "starting_structure": "a calculated one from the Materials Project"}, "values": {"conductivity_W_per_m_K": 46, "conductivity_by_axis_W_per_m_K": {"a": 51, "b": 51, "c": 36}, "isotopically_pure_conductivity_W_per_m_K": 50, "conductivity_in_100_nm_grains_W_per_m_K": 24, "lattice_thermal_diffusivity_mm2_per_s": 17, "isochoric_heat_capacity_MJ_per_m3_K": 2.68, "heat_carriers": {"median_free_path_nm": 85, "median_speed_km_per_s": 3.3, "median_lifetime_ps": 26, "percent_of_heat_capacity_that_carries_half_the_heat": 2.7}, "frequency_below_which_heat_is_carried_cm-1": {"50%": 90, "90%": 240}, "percent_of_heat_by_frequency_cm-1": {"0 to 50": 23, "50 to 100": 32, "100 to 150": 16, "150 to 200": 11, "200 to 250": 10, "250 to 300": 4, "over 300": 5}, "percent_of_heat_by_branch": {"1": 24, "2": 26, "3": 25, "4": 12, "5": 9, "6": 3, "7 to 12": 2}, "modes_that_carry_the_most_heat": [{"branch": 3, "at": "q = (1/19, 0, 0)", "equivalent_wavevectors": 6, "frequency_cm-1": 42, "speed_km_per_s": 6.6, "lifetime_ps": 230, "percent_of_heat": 5.4}, {"branch": 2, "at": "q = (1/19, 0, 0)", "equivalent_wavevectors": 6, "frequency_cm-1": 23, "speed_km_per_s": 3.7, "lifetime_ps": 350, "percent_of_heat": 2.6}, {"branch": 3, "at": "q = (1/19, 0, 1/11)", "equivalent_wavevectors": 6, "frequency_cm-1": 56, "speed_km_per_s": 6.4, "lifetime_ps": 110, "percent_of_heat": 2.1}, {"branch": 3, "at": "q = (0, 1/19, 1/11)", "equivalent_wavevectors": 6, "frequency_cm-1": 56, "speed_km_per_s": 6.4, "lifetime_ps": 110, "percent_of_heat": 2.1}, {"branch": 1, "at": "q = (1/19, 0, 1/11)", "equivalent_wavevectors": 6, "frequency_cm-1": 29, "speed_km_per_s": 3.3, "lifetime_ps": 320, "percent_of_heat": 1.6}, {"branch": 1, "at": "q = (1/19, 0, 0)", "equivalent_wavevectors": 6, "frequency_cm-1": 20, "speed_km_per_s": 3.1, "lifetime_ps": 270, "percent_of_heat": 1.4}, {"branch": 2, "at": "q = (1/19, 1/19, 1/11)", "equivalent_wavevectors": 12, "frequency_cm-1": 40, "speed_km_per_s": 3.3, "lifetime_ps": 150, "percent_of_heat": 1.2}, {"branch": 1, "at": "q = (0, 1/19, 1/11)", "equivalent_wavevectors": 6, "frequency_cm-1": 27, "speed_km_per_s": 3.1, "lifetime_ps": 240, "percent_of_heat": 1.1}], "heat_capacity_weighted_anharmonic_linewidth_percent_of_frequency": 0.86, "cubic_forces_at_classical_thermal_displacements_percent_of_harmonic": 20, "four_phonon_percent_of_heat_carrying_phonons_scattering": 7, "tunnelling_percent_of_conductivity": 0}, "ground_state": {"method": "r²SCAN", "program": "dft", "energy_above_hull_meV_per_atom": 53, "magnetic_order": "none"}, "notes_on_the_results": {"notes": ["The conductivity would be 8% higher without four-phonon scattering, and 5% lower in the relaxation-time approximation.", "Our own correction for the longest sound waves, which phono3py's mesh samples poorly, gives 9% of the conductivity.", "A separate calculation of its harmonic spectrum, by frozen waves, found no imaginary mode at its own wavevectors."]}, "run_times": {"this_property": ["Drawing of randomly displaced supercells: 1 s on 4 vCPUs (AMD EPYC).", "r²SCAN single point, 154 runs: from 4 s (16 atoms, 2×2×2 k-mesh) to 17 s (32 atoms, 18 k-points) on 4 vCPUs, summing to 22 min.", "r²SCAN DFPT permittivity and Born charges with their ground state (4 atoms, 384 k-points, 384-point k-mesh for the density and further k-points of its own for the field's response): 14 s on 4 vCPUs (AMD EPYC).", "phono3py and FourPhonon, phonon Boltzmann transport with three-phonon scattering and randomly sampled four-phonon processes, after a fit of force constants to given forces (4 atoms, 3,971 three-phonon q-points): 3.9 min on 16 vCPUs (AMD EPYC).", "Together these used 2.5 vCPU-hours."]}}